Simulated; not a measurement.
{"formula": "Sr3CdPtO6", "space_group": "R-3c", "property": "Bader charges", "method": {"name": "r²SCAN, with Bader's analysis of the density", "program": "our DFT code", "known_error": "In our tests on over 100 crystals, our DFT code's and VASP's mean charges of an element differed by 0.01 e in the median, and by about 0.3 e at most, in perchlorates, where our DFT code's match a calculation with all the electrons."}, "notes": ["A Bader charge is not an oxidation state: in a salt it's usually smaller, and in an alloy it also counts how the atoms share the space.", "Our own script averages the atoms' charges, and gives any maximum of the density on a bond between two like atoms of a non-metal or metalloid to those atoms.", "The values leave out spin–orbit coupling.", "The remaining notes are on the crystal's structure and ground state.", "In our tests on compounds of Rh, Ir, Pd, Pt or Au with oxygen or a halogen, the gap in r²SCAN was typically 30 to 50% narrower than HSE06's, which may itself be too wide."], "values": {"mean_charges_e": {"Sr": 1.6, "Cd": 1.18, "Pt": 1.44, "O": -1.24}, "mean_basin_volumes_Å3": {"Sr": 16.1, "Cd": 15.9, "Pt": 11.9, "O": 13.4}}, "structure": {"cell": {"a": 9.637, "c": 11.674}, "sites": [["Sr", "18e", 0.3636, 0, 0.25], ["Cd", "6a", 0, 0, 0.25], ["Pt", "6b", 0, 0, 0], ["O", "36f", 0.0222, 0.1787, 0.3942]], "relaxed_in": "r²SCAN", "starting_structure": "a measured one from the Crystallography Open Database"}, "ground_state": {"method": "r²SCAN", "program": "our DFT code", "energy_above_hull_meV_per_atom": 0, "magnetic_order": "none"}, "run_times": {"this_property": ["Our DFT code, r²SCAN single point with Bader charges (22 atoms, 128 k-points): 27 s on 4 vCPUs (AMD EPYC)."]}}